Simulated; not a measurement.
{"film": "amorphous In–Al oxide (In:Al = 2:1)", "defect": "one added H", "series": "Added H atoms in amorphous In–Al oxide (In:Al = 2:1), from site to site", "method": "Plane-wave PAW DFT in our DFT code, at the one k-point (¼, ¼, ¼) and at the film's own fixed lattice. r²SCAN found the structures, with the middle of a smooth cutoff at 330 eV in the searches and then at 540 eV. HSE06, DD-PBE0 and HISS are single points at those structures, at 510 eV. DD-PBE0 has 1/ε∞ = 0.284 of exact exchange, by the film's calculated ε∞, and HISS is a double range-separated hybrid. An even number of electrons was relaxed without spin, and then tested for a lower magnetic state in r²SCAN, but in the hybrids only at saddles with a narrow gap. \"HSE06, relaxed\" is no single point, but has each structure converged again in HSE06. At each charge DFT relaxed starting structures about the site, and for a full shell that stayed there a learned potential proposed more. The lowest form at the site was taken, which needn't be the lowest in the cell. Where hops were searched, it then settled, step by step, into any lower minimum that it reaches with its electrons kept, either over less than 0.2 eV or, if that minimum is no hop away, by a way no higher than its lowest hop. Values are for the settled form unless they say otherwise. H was searched throughout one sphere, of radius 3.5 Å about an O, so its forms lie at different places. At +1 it's a hydroxyl. At −1 it was searched as H⁻ on metal, and separately as a hydroxyl beside two electrons that metals trap within 4.2 Å of the H, and a level takes the lower of those in each method unless it says otherwise. That second search mostly began by drawing two metals together as the O between them made way, or by making room for a lone pair on any Sn, Sb or Ge. It had no learned potential, hops or settling, so how fast its form arises is unknown, and charge 0 wasn't started from it. A formation energy has the Fermi level at the conduction edge, counts O from ½O₂ and H from ½H₂ at rest, and has Kumagai and Oba's correction for a charge's images. A level (q/q′) is the Fermi level at which those charges tie. Levels are counted from the same method's conduction edge in the perfect cell, with its atoms at rest, so a negative one is in the gap and a positive one in the band. That edge is at Γ, from a 2×2×2 mesh. Electrons that spread over more than a quarter of the atoms are the band's, and give no value. Atoms' shares and charges, lengths and harmonic wavenumbers are r²SCAN's. A free energy adds the ideal gas and three modes for each atom that comes or goes, and no other change in the film's vibrations or edges. To see whether the glass itself had relaxed, each full shell's form was undone, with any missing O put back in the best of up to 25 holes. A form one hop away wasn't, and may include such a gain. It's the end of one of the lowest few hops, and others may end lower. A metal counts as bonded to O and to H within 2.65 and 2.45 Å for In and 2.35 and 2.2 Å for Al. A bond to O is broken or made if it passes that by 0.15 Å on both sides. Coordinates are in Å from the O, the vacant site, the H or the middle of two H.", "film's_making": "The film is modelled by 6 cubic and periodic cells of 150 atoms, with no surface and no hydrogen of their own. They're fully oxidised (In at +3, Al at +3), so no cation dopes them, and they have no carriers. A learned potential cooled each from a melt, at 30 K/ps from 1,900 to 700 K, at no pressure. Its cations began mixed at random, and cells so small can't show whether they would separate. r²SCAN relaxed the cells to zero pressure, though a cube keeps a shear stress, mostly of 1 to 2 GPa, and aged them: it put a vacancy (neutral, and +2) or a proton at each O, or a hydride beside each metal atom, relaxed, undid that and relaxed again, and kept forms that were over 0.04 eV lower with no O–O or metal–metal bond. A wider search can still find lower ones. A sputtered or ALD film isn't made so, and its structure may differ.", "known_errors": "A random sample of defects was repeated, across some tens of amorphous oxides of In or Sn with various other cations. At the same structures, 34 r²SCAN levels differed in VASP by 0.03 eV, and 70 formation energies by 0.05 (root mean squares; 2 and 4% of the gap). From each method's conduction edge, 136 levels lay on average 0.53 eV higher in r²SCAN than in the RPA with G₀W₀'s edge, and 0.38 higher in HSE06 (20 and 14% of G₀W₀'s gap). DD-PBE0's and HISS's differed from the RPA's by 2 and 4% of it (root mean squares), though their gaps are 19 and 23% wider. None of those was a one-electron level, or that of a hydroxyl's own search. At 16 sites in ten oxides with other cations than In, Ga and Zn, about 50% more starts were added to r²SCAN's search for a hydroxyl at −1. Fourteen kept their energy within 0.05 eV. One came out 0.09 eV higher, and one 0.74 lower, which lowers its level by about a third of r²SCAN's gap. The following tests are of the same methods in amorphous In–Ga–Zn oxides. At 34 sites r²SCAN's search was repeated with twice the effort and another seed. Of their 60 forms, 49 kept their energy within 0.05 eV. Seven came out lower, by up to 0.4 eV (about 30% of r²SCAN's gap), and four higher, by up to 0.75. Forms in five compositions were relaxed again in cells eight times as large, in r²SCAN at the lower cutoff and with no new search. Some bare vacancies then gave their electrons to the band, and fell by 0.4 to 1.5 eV (30% of r²SCAN's gap or more), so the small cell can hold forms that a film wouldn't. They were all three neutral ones whose filled level lay within 0.3 eV of the conduction edge, three of 13 from there to 0.7, and seven of nine at +1 within 0.6, but none of 13 deeper forms. With electrons kept at the defect, 39 levels moved by 0.05 eV (root mean square; 4% of that gap), and 81 formation energies by 0.06, but 20 others, in which more than five atoms move over 0.5 Å, by 0.18 (15%). Those tests were made before the hydroxyl was searched at −1. With about twice the starts its energy stayed within 0.05 eV at 17 of 24 sites, fell at six, by up to 0.3 eV (about 25% of r²SCAN's gap), and rose at one, by 0.4. A site then also starts from the whole cell's other minima, which lowered about one in eight, by a median of 0.3 eV and up to 1.2. Others may be missed by as much. In cells eight times as large, 20 forms with two electrons trapped beside one H were relaxed again too. Five of the nine whose filled level lay over r²SCAN's conduction edge or within 0.3 eV of it gave them to the band, but none of 11 deeper ones. With their electrons kept, their levels moved by 0.05 eV (root mean square; 3% of r²SCAN's gap). With the hydroxyl, 13 r²SCAN levels differed in VASP by 0.02 eV (2% of the gap), and 11 lay on average 0.57 eV over the RPA's, HSE06's 0.36 over, DD-PBE0's 0.04 under and HISS's 0.06 over (19, 12, 1 and 2% of G₀W₀'s gap). The correction for images puts its whole charge at the H, which by a model of two point charges lowers its level by about 0.02 eV.", "lab_check": "Nothing that this method gives for defects in this film has been checked against measurements. Against six measured amorphous oxides with Sn or Mg, HSE06's gaps were on average 31% too narrow, and HISS's and DD-PBE0's 12 and 15% off (root mean squares). What follows is of the same method in oxides of In, Ga and Zn alone. We found no measured thermodynamic level or formation energy of this defect in an amorphous film, so those and their trends with composition are unchecked. r²SCAN and HSE06 make H a shallow donor in crystalline ZnO, In₂O₃ and β-Ga₂O₃, as H or muonium is observed to be, while DD-PBE0 and HISS put its (+1/−1) level 0.3 eV under β-Ga₂O₃'s conduction edge. In dense amorphous InGaZnO₄ each method makes the lowest H⁺ stabler than the lowest H⁻ up to the conduction edge, in all eight cells, and in HSE06 no neutral atom was stable at any of 58 sites, as measured carriers and muons imply. A hydroxyl beside two trapped electrons, which was searched after that check, is stabler than the cell's lowest H⁺ at the edge in one of them in DD-PBE0 and HISS, and in none in r²SCAN or HSE06. With no bar set, H⁻'s filled level there (at the 50 or so sites where it stood out from the valence band) was on average 27% shallower in HSE06 than a measured state that grows with H but may be OH's, and 3 to 6% deeper in HISS and DD-PBE0. Five of hydrogen's harmonic wavenumbers in crystalline ZnO and In₂O₃ were 5.3% from measured ones in r²SCAN (root mean square, with the stretches' anharmonicity taken out), which just misses our bar of 5%. HSE06's gap of amorphous InGaZnO₄ is 21% under measured ones, and DD-PBE0's and HISS's are 8 to 9% over.", "cell": {"atoms": "In40 Al20 O90", "side_Å": 12.43, "film's_density_g/cm³": 5.73}, "site": "cell 3, site 60, an O that was chosen at random, apart from its cell's others", "cell's_gap_eV": {"r²SCAN": 1.65, "HSE06": 2.64, "DD-PBE0": 3.66, "HISS": 3.54, "HSE06, relaxed": 2.7}, "calculated_static_permittivity_in_the_correction": 13.7, "charges": [{"charge": "+1", "starting_structures": "54, of which 10 went to another place or bonding", "hydrogen_is": "a hydroxyl", "hydrogen": [{"nearest_O_Å": 0.982, "next_O_Å": 1.89, "between_those_O_Å": 2.68, "nearest_O's_metals": "In at 2.16 Å (4 O), In at 2.22 Å (5 O), In at 2.44 Å (5 O)", "Bader_charge_e": 0.61}], "from_the_chosen_site_Å": 2.89, "film's_change": {"furthest_move": "O by 0.21 Å"}, "atoms_within_3.5_Å_xyz": "H 0.00 0.00 0.00; O 0.88 -0.31 -0.29; O -1.51 -0.80 0.81; In 0.89 -2.28 0.61; In 2.47 1.24 -0.33; O -1.55 1.63 1.77; O 0.93 2.69 0.26; In 0.82 -0.49 -2.73; In -0.91 -0.17 2.74; O -2.40 1.47 -0.80; Al -2.81 0.57 0.67; O -0.05 1.44 -2.65; In -2.38 -2.12 -0.65; O 0.91 0.90 2.99; In -1.20 3.05 -0.30; O 0.64 -1.74 2.78; O 1.33 -2.39 -2.10", "H's_wavenumbers_cm⁻¹": [3441, 937, 861], "formation_energy_eV": {"r²SCAN": -0.68, "HSE06": -0.52, "DD-PBE0": -0.09, "HISS": -0.17, "HSE06, relaxed": -0.48}, "of_which_the_images'_correction_in_r²SCAN_eV": 0.13, "to_add_for_a_free_energy_eV": {"for its H, against 0.05 bar of H₂": {"100 °C": 0.44}}}, {"charge": "0", "searched_without": "any start from the hydroxyl beside trapped electrons, which with one electron may be a form too, and the lowest", "starting_structures": "2, of which 2 gave electrons to the conduction band", "no_form": "r²SCAN found none here, and the hybrids weren't tried."}, {"charge": "−1", "searched_as": "H⁻ on metal", "starting_structures": "45, of which 10 went to another place or bonding and 9 gave electrons to the conduction band", "hydrogen_is": "H on metal", "hydrogen": [{"nearest_O_Å": 2.264, "its_metals": "In at 1.78 Å (4 O), Al at 2.02 Å (4 O), In at 2.23 Å (6 O)", "Bader_charge_e": -0.52}], "from_the_chosen_site_Å": 2.37, "film's_change": {"furthest_move": "O by 0.69 Å", "move_over_0.5_Å": "1 O", "bonds_broken": "2 In–O", "bonds_made": "2 In–O and 1 Al–O"}, "atoms_within_3.5_Å_xyz": "H 0.00 0.00 0.00; In -0.74 -1.49 0.66; Al -0.49 0.72 -1.83; In 2.22 -0.05 0.14; O 1.23 0.13 -1.90; O -0.70 2.14 -0.70; O -0.79 -0.07 2.35; In -0.44 1.93 1.55; O 1.28 -1.70 1.42; O -1.84 -0.42 -1.73; O 1.69 1.76 1.38; O 0.12 -2.73 -1.62; Al 1.54 -1.78 -2.34; O 2.74 -1.80 -0.97", "H's_wavenumbers_cm⁻¹": [1667, 893, 833], "highest_filled_Kohn–Sham_level_with_over_8%_on_H,_where_near_or_over_the_valence_edge_eV": {"r²SCAN": -1.37, "HSE06": -2.22, "DD-PBE0": -3.21, "HISS": -3.03, "HSE06, relaxed": -2.31}, "formation_energy_eV": {"r²SCAN": 1.5, "HSE06": 1.41, "DD-PBE0": 0.99, "HISS": 1.17, "HSE06, relaxed": 1.34}, "of_which_the_images'_correction_in_r²SCAN_eV": 0.1, "to_add_for_a_free_energy_eV": {"for its H, against 0.05 bar of H₂": {"100 °C": 0.33, "250 °C": 0.45}}}, {"charge": "−1", "searched_as": "a hydroxyl beside two trapped electrons", "starting_structures": "74, of which 42 gave electrons to the conduction band, 7 trapped their charge elsewhere in the film and 10 went to another place or bonding", "hydrogen_is": "a hydroxyl", "hydrogen": [{"nearest_O_Å": 0.977, "next_O_Å": 2.03, "between_those_O_Å": 2.91, "nearest_O's_metals": "In at 2.16 Å (5 O), In at 2.19 Å (6 O), In at 2.39 Å (4 O)", "Bader_charge_e": 0.59}], "trapped_electrons": {"of_the_highest_filled_level": "In with 4 O has 20% (and gains 0.52 e), In with 4 O has 17% (and gains 0.51 e)", "closest_of_those_metals": "In–In at 3.17 Å, against 3.74 in the perfect film"}, "from_the_chosen_site_Å": 3.5, "film's_change": {"furthest_move": "O by 1.77 Å", "move_over_0.5_Å": "1 O", "bonds_broken": "1 In–O", "bonds_made": "1 In–O"}, "atoms_within_3.5_Å_xyz": "H 0.00 0.00 0.00; O 0.30 -0.87 -0.32; O -1.47 1.40 0.08; O -1.05 -0.82 1.96; In -1.60 -1.86 0.11; O 0.73 1.51 -1.90; In 1.56 -0.46 -2.03; Al -2.06 0.62 1.59; O -2.25 -0.77 -1.64; In 1.92 -1.92 1.10; In -1.31 1.83 -2.11; In -0.34 3.06 0.62; O -0.69 1.74 2.62; In 3.15 0.96 0.61; O 1.77 2.68 1.13; O -3.28 -0.54 0.88", "H's_wavenumbers_cm⁻¹": [3522, 1054, 725], "trapped_electrons'_Kohn–Sham_level_eV": {"r²SCAN": -0.47, "HSE06": -0.98, "DD-PBE0": -1.86, "HISS": -1.43, "HSE06, relaxed": -1.1}, "formation_energy_eV": {"r²SCAN": 0.45, "HSE06": 0.21, "DD-PBE0": -0.22, "HISS": -0.09, "HSE06, relaxed": 0.19}, "of_which_the_images'_correction_in_r²SCAN_eV": 0.07, "to_add_for_a_free_energy_eV": {"for its H, against 0.05 bar of H₂": {"100 °C": 0.45}}, "relaxed_at_+1,_in_r²SCAN_at_the_lower_cutoff": {"over_the_form_given_at_+1_eV": 0.3, "film's_furthest_atom_from_its_first_place_Å": 1.69}}], "level_(+1/−1)_from_the_conduction_edge_eV": {"r²SCAN": 0.57, "HSE06": 0.37, "DD-PBE0": -0.06, "HISS": 0.04, "HSE06, relaxed": 0.33}, "that_level_with_each_form_at_−1_eV": {"searched as H⁻ on metal": {"r²SCAN": 1.09, "HSE06": 0.96, "DD-PBE0": 0.54, "HISS": 0.67, "HSE06, relaxed": 0.91}, "searched as a hydroxyl beside two trapped electrons": {"r²SCAN": 0.57, "HSE06": 0.37, "DD-PBE0": -0.06, "HISS": 0.04, "HSE06, relaxed": 0.33}}, "stable_charge_at_the_conduction_edge,_before_any_hop": {"r²SCAN": "+1", "HSE06": "+1", "DD-PBE0": "−1", "HISS": "+1", "HSE06, relaxed": "+1"}, "those_methods_agree_on_it": false, "notes": ["In the second form at −1, the film doesn't go back once the defect is undone, but in r²SCAN stays 0.52 eV over where it began."], "note_on_the_runs": "A run of rough relaxations has up to four, with the time of all and the steps of the longest.", "run_times": ["rough r²SCAN relaxations of a search, in our DFT code, 53 runs (150 to 151 atoms): 41 to 1,115 s each on 4 vCPUs (AMD EPYC, Intel Xeon).", "relaxations with a learned potential, and not DFT, 2 runs (151 atoms): 3 to 5 s each on one shared H100.", "r²SCAN relaxation and single point, in our DFT code, 5 runs (150 to 151 atoms): 117 to 421 s each on 8 vCPUs (AMD EPYC, Intel Xeon).", "single points in HSE06, DD-PBE0, HISS, with the search for lower states, in our DFT code, 4 runs (150 to 151 atoms): 480 to 618 s each on 16 vCPUs (AMD EPYC).", "HSE06 relaxation and single point, in our DFT code, 4 runs (150 to 151 atoms): 321 to 404 s each on 16 vCPUs (AMD EPYC).", "r²SCAN force constants by finite differences, in our DFT code, 3 runs (151 atoms): 266 to 521 s each on 8 vCPUs (Intel Xeon).", "the molecule H₂ in each method, in our DFT code (2 atoms): 43 s on one H200.", "single points in r²SCAN, HSE06, DD-PBE0, HISS, with the search for lower states, in our DFT code (150 atoms): 4,718 s on 32 vCPUs (Intel Xeon).", "single points in HSE06, with the search for lower states, in our DFT code (150 atoms): 31 s on one H100."]}